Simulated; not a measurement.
{"series": "Films of Zn (space group P6_3/mmc) with diffuse faces", "what_changes": "the face and the current's direction", "about": "These values are gathered from the members' own records, and the series may have further members that aren't given here. A pair of members is compared in the methods that have both. The methods disagree on it if two put it in opposite orders, each by more than any stated margin, and it's otherwise too close to tell if one is within that margin. Signs are counted likewise. A percentage is null where the mean size is within the margin. Agreement between methods doesn't show that they're right.", "quantities": [{"quantity": "the resistivity at 10 nm and 295 K, in µΩ cm", "methods_and_checks": ["Plane-wave PAW DFT, on perfect crystals, each at its functional's own 0 K lattice. Each film or square line is a flawless single crystal at 295 K, with the bulk's bands, and with walls that are assumed to scatter every electron diffusely. Grain boundaries, liners, surface states and confinement are left out, so the narrowest widths only show that model's limit. It's solved in the relaxation-time approximation, in which each state takes the transport time of the nearest patch of the Fermi surface in the bulk's full Boltzmann solution for scattering by phonons. A mean is over 192 evenly spread orientations, as for long grains in series. This model passed its lab check on elemental metals' films. With diffuse faces the main method differed from 16 measured rises in resistivity of thin single-crystal films, of 6 elemental metals and nearly all from one laboratory, by 39% on average (12 too low), where our limit for passing is 50%, and gave about half of the one magnet's. It differed from 12 less certain values by a factor of 1.5 on average. An earlier study of this model missed a stricter limit on more films. Lines are unchecked. No compound has a firm check. The indices count a conventional cell whose a, b and c are 2.61, 2.61 and 4.91 Å."], "members": [{"member": "(0001), with the current along [11-20]", "r²SCAN": 10.1, "PBEsol": 8.46, "RPBE": 11.2}, {"member": "(0001), with the current at right angles to [11-20]", "r²SCAN": 10.1, "PBEsol": 8.46, "RPBE": 11.2}, {"member": "(10-10), with the current along [-12-10]", "r²SCAN": 9.95, "PBEsol": 8.31, "RPBE": 10.6}, {"member": "(10-10), with the current at right angles to [-12-10]", "r²SCAN": 10.7, "PBEsol": 8.19, "RPBE": 12.6}, {"member": "(11-20), with the current along [1-100]", "r²SCAN": 14.2, "PBEsol": 12.6, "RPBE": 14.6}, {"member": "(11-20), with the current at right angles to [1-100]", "r²SCAN": 11.2, "PBEsol": 8.69, "RPBE": 13.2}, {"member": "(10-11), with the current along [-12-10]", "r²SCAN": 10.7, "PBEsol": 9.16, "RPBE": 11.5}, {"member": "(10-11), with the current at right angles to [-12-10]", "r²SCAN": 12.0, "PBEsol": 9.6, "RPBE": 13.8}], "agreement": {"margin": 0.1, "all methods": {"on_each_member's_sign": {"agree": 8, "disagree": 0}, "on_each_pair's_order": {"agree": 22, "disagree": 5, "too_close_to_tell": 1}}, "PBEsol against r²SCAN": {"on_each_member's_sign": {"agree": 8, "disagree": 0}, "on_each_pair's_order": {"agree": 22, "disagree": 4, "too_close_to_tell": 2}, "mean_difference": -1.93, "mean_absolute_difference_as_percent_of_the_mean_size": 17.4, "mean_absolute_difference_in_changes_between_members_as_percent_of_their_mean_size": 32.0}, "RPBE against r²SCAN": {"on_each_member's_sign": {"agree": 8, "disagree": 0}, "on_each_pair's_order": {"agree": 26, "disagree": 0, "too_close_to_tell": 2}, "mean_difference": 1.22, "mean_absolute_difference_as_percent_of_the_mean_size": 11.0, "mean_absolute_difference_in_changes_between_members_as_percent_of_their_mean_size": 48.1}}}]}